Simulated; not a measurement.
{"formula": "Ni4PtIn", "space_group": "F-43m", "property": "relaxed structure and formation energy", "method": {"name": "r²SCAN", "program": "dft", "known_error": "On magnetic metals in our tests, it missed measured formation enthalpies by 0.08 eV per atom and volumes by 2% on average. Its competing phases and elements may have used any of our builds. Put on one zero, their energies agreed within 0.13 meV per atom in nine of ten, but about one magnetic run in fifty ended in another state."}, "notes": ["A learned potential took the relaxation's first steps, and DFT finished it. No distortion of lower symmetry was looked for, except any that an order of spins or orbitals brings, so the crystal may be unstable against one.", "The values with spin–orbit coupling rest on a further run, with no atom moved and the spins started along c. All the others leave it out.", "The hull is built from a list of measured and predicted phases of these elements, in the same method. Most of those were relaxed by a learned potential and then loosely by DFT, which in a few left the potential's cell as it was.", "In our tests the cohesive energies of 22 transition metals missed by 0.4 eV per atom on average, and a compound carries its elements' errors in proportion.", "The states at the Fermi level are averaged over about 0.1 eV.", "The formation energy is relative to ferromagnetic fcc Ni, fcc Pt and tetragonal In.", "Our list of phases has no other structure of this formula, so none was compared."], "caution": "Some of these results are doubtful; see the notes after them.", "values": {"formation_energy_eV_per_atom": -0.074, "energy_above_hull_meV_per_atom": 135, "cohesive_energy_eV_per_atom": 4.52, "band_gap_eV": 0.0, "states_at_fermi_level_per_eV_per_atom": 0.79, "unenhanced_sommerfeld_coefficient_mJ_per_K2_per_mol_of_atoms": 1.86, "density_g_per_cm3": 11.89, "volume_Å3_per_atom": 12.67, "magnetic_order": "ferromagnetic", "kind_of_order_is_decided_in_this_method": true, "net_moment_μB_per_formula_unit": 1.76, "formation_energy_with_spin_orbit_eV_per_atom": -0.069, "band_gap_with_spin_orbit_eV": 0.0, "states_at_fermi_level_with_spin_orbit_per_eV_per_atom": 0.79, "dimensions_of_bonding": 3, "is_polar": false, "nearest_neighbours_Å": {"Ni–Ni": 2.36, "Ni–In": 2.79, "Ni–Pt": 2.79}, "neighbours": {"Ni": "6 Ni (3 at 2.36 and 3 at 2.39 Å), 3 Pt at 2.79 Å and 3 In at 2.79 Å [icosahedron]", "Pt": "12 Ni at 2.79 Å and 4 In at 2.91 Å", "In": "12 Ni at 2.79 Å and 4 Pt at 2.91 Å"}, "lowest_mixture_of_other_formulas": [{"formula": "Ni", "share_of_atoms": 0.667}, {"formula": "PtIn", "space_group": "P6_3/mmc", "share_of_atoms": 0.333, "formation_energy_eV_per_atom": -0.626, "structure_is_from": "OQMD"}], "energy_above_that_mixture_meV_per_atom": 135}, "structure": {"cell": {"a": 6.725}, "sites": [["Ni", "16e", 0.6258, 0.6258, 0.6258], ["Pt", "4a", 0, 0, 0], ["In", "4c", 0.25, 0.25, 0.25]], "relaxed_in": "r²SCAN", "before_relaxation": {"source": "a calculated one from the Alexandria database", "space_group": "F-43m", "cell": {"a": 6.799}, "sites": [["Ni", "16e", 0.6255, 0.6255, 0.6255], ["Pt", "4a", 0, 0, 0], ["In", "4c", 0.25, 0.25, 0.25]]}}, "notes_on_the_results": {"notes": ["DFT often gives a metal weak moments that the real one lacks, so this one's may not be real."]}, "run_times": {"relaxation_and_ground_state": ["The learned potential PET-OMat, first guess at the structure, which DFT may not use (6 atoms): 8 s on 4 vCPUs (AMD EPYC).", "r²SCAN single point, 11 runs: from 5 s (6 atoms, 8×8×8 k-mesh, light settings) to 47 s (12 atoms, 256 k-points, spin-polarised, light settings) on 4 vCPUs, summing to 4.5 min.", "r²SCAN single point (12 atoms, 864 k-points, spin-polarised): 49 s on 16 vCPUs (Intel Xeon).", "r²SCAN relaxation (6 atoms, 8×8×8 k-mesh, spin-polarised, 4 steps): 14 s on 4 vCPUs (AMD EPYC).", "r²SCAN relaxation (12 atoms, 864 k-points, spin-polarised, 4 steps): 23 s on 16 vCPUs (AMD EPYC).", "r²SCAN single point with band energies (6 atoms, 12×12×12 k-mesh, bands at 108 k-points, spin-polarised): 26 s on 4 vCPUs (AMD EPYC).", "r²SCAN single point with density of states (6 atoms, 6×6×6 k-mesh, 12×12×12 k-mesh for the density of states, spin-polarised): 18 s on 4 vCPUs (AMD EPYC).", "r²SCAN+SOC single point with density of states (6 atoms, 6×6×6 k-mesh, 12×12×12 k-mesh for the density of states): 16 s on 16 vCPUs (AMD EPYC).", "Together these used 46 vCPU-minutes."]}}